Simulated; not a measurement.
{"formula": "Ta4Rh3", "space_group": "P6/mmm", "property": "orbital make-up of the electronic states", "method": {"name": "r²SCAN, with Löwdin's projections of the states", "program": "our DFT code", "known_error": "In our tests on 61 crystals, our DFT code and VASP agreed within 0.05 eV on a centre and 1 point on a share nine times in ten, but another choice of orbitals often changes a share by 10 to 60% of itself, and typically moves a centre by 0.1 eV, or by 0.3 for an early metal's d and 0.7 for a metal's p."}, "notes": ["Our DFT code projects the states on free atoms' orbitals, made orthogonal by Löwdin's method, and our own script averages over energy, so counts and shares are approximate.", "A shell's centre is the mean energy of the middle 80% of its filled states, over all its element's atoms, and its marks are the means around their 10% and 90% points. Its count includes its share of the bonds, so a formally empty shell has one too.", "Energies are from the Fermi level, and states are counted down to −12 eV, or −17 for Ta 5d. A shell may have gaps between its marks, so its centre is a mean and needn't be a level. Weight in a distant band can pull a mark far out, and the centre too.", "Densities of states are of both spins, and are converged to about 5%, except beside narrow peaks and in dips. Those at the Fermi level are averaged over about 0.1 eV, so beside a steep edge they take in its tail.", "The rest of the states lies in shells that aren't named, such as most elements' outer s, or in no orbital, as between the atoms. Most metals' empty p shells aren't projected on, so their neighbours' counts and shares take in part of that weight.", "These states are calculated without spin–orbit coupling, which would split Ta 5d."], "structure": {"cell": {"a": 5.14, "c": 4.943}, "sites": [["Ta", "2c", "1/3", "2/3", 0], ["Ta", "2e", 0, 0, 0.248], ["Rh", "3g", 0.5, 0, 0.5]], "relaxed_in": "r²SCAN", "starting_structure": "a calculated one from the Alexandria database"}, "values": {"filled_shells": {"Ta 5d": {"electrons_per_atom": 3.9, "centre_eV": -2.34, "lower_mark_eV": -4.9, "upper_mark_eV": -0.4}, "Rh 4d": {"electrons_per_atom": 8.2, "centre_eV": -3.18, "lower_mark_eV": -5.3, "upper_mark_eV": -0.9}}, "states_at_the_fermi_level_per_eV_per_atom": 0.67, "mean_states_per_eV_per_atom_in_ranges_from_the_fermi_level": {"−1.5 to 0 eV": 1.05, "−0.3 to 0 eV": 0.96, "0 to 0.3 eV": 0.55, "0 to 1.5 eV": 0.65}, "shares_at_the_fermi_level_percent": {"Ta 5d": 59, "Rh 4d": 25, "the rest": 16}, "states_at_the_fermi_level_per_eV_per_atom_of_its_element": {"Ta 5d": 0.69, "Rh 4d": 0.39}}, "ground_state": {"method": "r²SCAN", "program": "our DFT code", "energy_above_hull_meV_per_atom": 66, "magnetic_order": "none"}, "notes_on_the_results": {"notes": ["Within 1.5 eV of the Fermi level the density of states, per eV and atom and averaged over about 0.1 eV, is highest (1.55) at −0.95 eV. Within 1.5 eV of the Fermi level it is lowest (0.48) at +0.40 eV."]}, "run_times": {"this_property": ["Our DFT code, r²SCAN single point with density of states (7 atoms, 448 k-points, 2,925-point k-mesh for the density of states): 19 s on 4 vCPUs (AMD EPYC)."]}}